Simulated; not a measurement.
{"series": "A vacancy of O (4-fold in the interior), in a stack of monoclinic HfO₂(010) between W(110) electrodes with 5.6 more O per nm², by its depth", "what_changes": "its depth", "about": "These values are gathered from the members' own records, and the series may have further members that aren't given here. A pair of members is compared in the methods that have both. The methods disagree on it if two put it in opposite orders, each by more than any stated margin, and it's otherwise too close to tell if one is within that margin. Signs are counted likewise. A percentage is null where the mean size is within the margin. Agreement between methods doesn't show that they're right.", "quantities": [{"quantity": "the formation energy at the electrode's Fermi level, with atoms from their elements, in eV", "methods_and_checks": ["Plane-wave PAW DFT, with waves that fade out about a cutoff of 510 eV and end at 561, a shifted 2×2×1 k-mesh and 0.2 eV of Gaussian smearing, extrapolated to none. The meta-GGA r²SCAN relaxed all the atoms, and so did the screened hybrid HSE06 for a defect that was put over 3.5 Å into the oxide. The other values, with the meta-GGA LAK's and the GGA PBEsol's, are single points on r²SCAN's structures. Each functional's last run had a search for lower electronic states, and a free spin unless a note says otherwise. A hybrid gives the oxide the widest gap of these, and is the least suited to the metal. Against 10 measured barriers for electrons, in stacks with stoichiometric interfaces, HSE06 was 1.34 eV off on average (42% of their size), mostly too low. That failed our check, as it did no better between like cases than predicting no change. Against 8 measured barriers for electrons, in stacks with oxidised interfaces, HSE06 was 0.80 eV off on average (25% of their size), mostly too low. That failed our check, as it did no better between like cases than predicting no change. A defect's shift of the barrier had the measured sign in 9 of 9 cases in HSE06, as a median over sites, though 7 of those medians were under 0.1 eV. No formation energy or size of a shift was checked. The cell is neutral, so any charge on the defect comes from the electrodes, whose Fermi level sets it. Every value is for this cell's 9.4 × 10¹³ defects per cm², with no correction to a lone defect. Inside the oxide that density favours smaller charges, lowers a positive defect's levels and raises a negative one's. No value has vibrations or temperature."], "members": [{"member": "1.8 Å from the electrode's outer plane at interface 1, where O79 had two Hf and two W", "note": "In r²SCAN the bonding also changed over 5 Å from the defect (W65–O246), which is particular to this model, and the bands' shifts include that dipole. Atoms there moved by up to 0.7 Å, so in another cell the energy could differ by half an eV or more. The barrier's shift is this form's, and not the defect's in general. In r²SCAN another form, in which no atom has left its site, is 0.09 eV higher, and at this cell's density shifts it by −0.02 eV instead of +0.21.", "HSE06": 4.69, "LAK": 4.61, "r²SCAN": 4.79, "PBEsol": 4.57}, {"member": "1.9 Å from the electrode's outer plane at interface 2, where O241 had two Hf and one W", "HSE06": 4.27, "LAK": 4.46, "r²SCAN": 4.68, "PBEsol": 4.53}], "agreement": {"margin": 0.05, "all methods": {"on_each_member's_sign": {"agree": 2, "disagree": 0}, "on_each_pair's_order": {"agree": 0, "disagree": 0, "too_close_to_tell": 1}}, "LAK against HSE06": {"on_each_member's_sign": {"agree": 2, "disagree": 0}, "on_each_pair's_order": {"agree": 1, "disagree": 0}, "mean_difference": 0.055, "mean_absolute_difference_as_percent_of_the_mean_size": 3.0, "mean_absolute_difference_in_changes_between_members_as_percent_of_their_mean_size": 64.3}, "r²SCAN against HSE06": {"on_each_member's_sign": {"agree": 2, "disagree": 0}, "on_each_pair's_order": {"agree": 1, "disagree": 0}, "mean_difference": 0.255, "mean_absolute_difference_as_percent_of_the_mean_size": 5.7, "mean_absolute_difference_in_changes_between_members_as_percent_of_their_mean_size": 73.8}, "PBEsol against HSE06": {"on_each_member's_sign": {"agree": 2, "disagree": 0}, "on_each_pair's_order": {"agree": 0, "disagree": 0, "too_close_to_tell": 1}, "mean_difference": 0.07, "mean_absolute_difference_as_percent_of_the_mean_size": 4.2, "mean_absolute_difference_in_changes_between_members_as_percent_of_their_mean_size": 90.5}}}, {"quantity": "the shift of the electron barrier at the nearer interface, in eV", "methods_and_checks": ["Plane-wave PAW DFT, with waves that fade out about a cutoff of 510 eV and end at 561, a shifted 2×2×1 k-mesh and 0.2 eV of Gaussian smearing, extrapolated to none. The meta-GGA r²SCAN relaxed all the atoms, and so did the screened hybrid HSE06 for a defect that was put over 3.5 Å into the oxide. The other values, with the meta-GGA LAK's and the GGA PBEsol's, are single points on r²SCAN's structures. Each functional's last run had a search for lower electronic states, and a free spin unless a note says otherwise. A hybrid gives the oxide the widest gap of these, and is the least suited to the metal. Against 10 measured barriers for electrons, in stacks with stoichiometric interfaces, HSE06 was 1.34 eV off on average (42% of their size), mostly too low. That failed our check, as it did no better between like cases than predicting no change. Against 8 measured barriers for electrons, in stacks with oxidised interfaces, HSE06 was 0.80 eV off on average (25% of their size), mostly too low. That failed our check, as it did no better between like cases than predicting no change. A defect's shift of the barrier had the measured sign in 9 of 9 cases in HSE06, as a median over sites, though 7 of those medians were under 0.1 eV. No formation energy or size of a shift was checked. The cell is neutral, so any charge on the defect comes from the electrodes, whose Fermi level sets it. Every value is for this cell's 9.4 × 10¹³ defects per cm², with no correction to a lone defect. Inside the oxide that density favours smaller charges, lowers a positive defect's levels and raises a negative one's. No value has vibrations or temperature."], "members": [{"member": "1.8 Å from the electrode's outer plane at interface 1, where O79 had two Hf and two W", "note": "In r²SCAN the bonding also changed over 5 Å from the defect (W65–O246), which is particular to this model, and the bands' shifts include that dipole. Atoms there moved by up to 0.7 Å, so in another cell the energy could differ by half an eV or more. The barrier's shift is this form's, and not the defect's in general. In r²SCAN another form, in which no atom has left its site, is 0.09 eV higher, and at this cell's density shifts it by −0.02 eV instead of +0.21.", "HSE06": 0.24, "LAK": 0.23, "r²SCAN": 0.21, "PBEsol": 0.18}, {"member": "1.9 Å from the electrode's outer plane at interface 2, where O241 had two Hf and one W", "HSE06": -0.11, "LAK": -0.1, "r²SCAN": -0.09, "PBEsol": -0.08}], "agreement": {"margin": 0.02, "all methods": {"on_each_member's_sign": {"agree": 2, "disagree": 0}, "on_each_pair's_order": {"agree": 1, "disagree": 0}}, "LAK against HSE06": {"on_each_member's_sign": {"agree": 2, "disagree": 0}, "on_each_pair's_order": {"agree": 1, "disagree": 0}, "mean_difference": 0.0, "mean_absolute_difference_as_percent_of_the_mean_size": 5.7, "mean_absolute_difference_in_changes_between_members_as_percent_of_their_mean_size": 5.7}, "r²SCAN against HSE06": {"on_each_member's_sign": {"agree": 2, "disagree": 0}, "on_each_pair's_order": {"agree": 1, "disagree": 0}, "mean_difference": -0.005, "mean_absolute_difference_as_percent_of_the_mean_size": 14.3, "mean_absolute_difference_in_changes_between_members_as_percent_of_their_mean_size": 14.3}, "PBEsol against HSE06": {"on_each_member's_sign": {"agree": 2, "disagree": 0}, "on_each_pair's_order": {"agree": 1, "disagree": 0}, "mean_difference": -0.015, "mean_absolute_difference_as_percent_of_the_mean_size": 25.7, "mean_absolute_difference_in_changes_between_members_as_percent_of_their_mean_size": 25.7}}}]}